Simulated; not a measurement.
{"formula": "EuMoO4F", "space_group": "P2_1/c", "property": "phonon spectrum", "method": {"name": "harmonic phonons by finite displacements in r²SCAN", "program": "The DFT code for the forces and phonopy 4.13 for the interpolation, with our own scripts for the force constants and sums", "known_error": "In our tests of r²SCAN on magnetic insulators, mostly with a U, the highest optical frequency at Γ, without any longitudinal shift, was typically 1% from the measured one and at worst 35% (17 crystals), and the entropy, which lacks the spins' part, up to 22% too low (4)."}, "notes": ["The force constants are from frozen waves at 8 distinct wavevectors, on a superlattice that is at least 10 Å across.", "The LO–TO splitting is from Born charges and ε∞ found by perturbation theory with PBEsol+U, on the crystal as relaxed in PBEsol+U, with a U of 8.8 eV on Eu and 4.38 eV on Mo, so the longitudinal modes and the highest frequency are less sure than the rest.", "The sums over the modes are given whether or not the crystal survives to each temperature, and leave out anharmonicity, thermal expansion and the spins' part.", "An instability between the calculated wavevectors could be missed, as could a weak one to a uniform strain.", "The Debye temperature is that of a Debye spectrum with the same mean frequency, and can lie far from the usual one, which rests on the sound waves.", "The dispersion's lines are in the reciprocal axes of the conventional cell, and run from Γ up to the wave that doubles the primitive cell. A point with * is interpolated, which is least sure for the lowest branches, and can make a real mode imaginary. At ζ = 0 the longitudinal modes have their shift for that direction.", "Wavevectors q are in the reciprocal axes of the conventional cell.", "The remaining notes are on the crystal's structure and ground state.", "r²SCAN puts Eu's filled 4f levels too high, which narrows the gap of a compound of divalent Eu or closes it, and its volume can be 5% too small. It also binds trivalent Eu too weakly, by about 0.6 eV for each Eu atom beyond its usual error, in our test against measurement.", "Beside the open 4f shell of trivalent Ce, Eu or Yb, the gap in r²SCAN usually opens at the 4f levels, and was 4 to 8 times too narrow in our tests on five oxides.", "r²SCAN can choose the wrong magnetic order, or give one to a crystal that really has none."], "caution": "The crystal's structure or ground state is in some doubt; see the notes after the results.", "structure": {"cell": {"a": 5.287, "b": 12.452, "c": 6.737, "beta": 112.89}, "sites": [["Eu", "4e", 0.1373, 0.0541, 0.2982], ["Mo", "4e", 0.424, 0.1423, 0.8699], ["O", "4e", 0.2039, 0.0636, 0.9638], ["O", "4e", 0.2673, 0.6558, 0.411], ["O", "4e", 0.3047, 0.2275, 0.2896], ["O", "4e", 0.4969, 0.071, 0.6648], ["F", "4e", 0.0387, 0.5985, 0.9554]], "relaxed_in": "r²SCAN", "starting_structure": "a calculated one from the Materials Project"}, "values": {"has_imaginary_modes": false, "highest_frequency_cm-1": 976, "optical_frequencies_at_gamma_cm-1": [45, 52, 83, 87, 94, 98, 100, 102, 103, 111, 116, 121, 125, 127, 134, 135, 139, 148, 149, 149, 154, 155, 160, 162, 169, 184, 185, 198, 199, 202, 212, 221, 221, 227, 227, 230, 232, 272, 276, 280, 282, 283, 298, 302, 308, 310, 318, 332, 336, 340, 349, 350, 361, 366, 372, 376, 380, 397, 398, 407, 408, 412, 416, 446, 450, 714, 715, 745, 746, 754, 795, 803, 807, 848, 851, 897, 929, 939, 945, 945, 976], "frequencies_at_zone_boundary_cm-1": {"q = (0, 1/2, 0)": [29, 29, 33, 33, 61, 61, 90, 90, 99, 99, 106, 106, 112, 112, 122, 122, 129, 129, 137, 137, 140, 140, 155, 155, 161, 161, 175, 175, 187, 187, 196, 196, 212, 212, 222, 222, 228, 228, 232, 232, 277, 277, 282, 282, 293, 293, 305, 305, 314, 314, 337, 337, 347, 347, 356, 356, 369, 369, 378, 378, 397, 397, 408, 408, 414, 414, 452, 452, 715, 715, 746, 746, 798, 798, 809, 809, 849, 849, 929, 929, 945, 945, 976, 976], "q = (1/2, 1/2, 0)": [59, 59, 78, 78, 79, 79, 90, 90, 98, 98, 100, 100, 106, 106, 123, 123, 132, 132, 143, 143, 147, 147, 159, 159, 170, 170, 175, 175, 187, 187, 192, 192, 214, 214, 222, 222, 227, 227, 247, 247, 268, 268, 276, 276, 290, 290, 296, 296, 316, 316, 335, 335, 344, 344, 350, 350, 370, 370, 372, 372, 408, 408, 410, 410, 421, 421, 438, 438, 725, 725, 742, 742, 788, 788, 821, 821, 857, 857, 909, 909, 946, 946, 960, 960], "q = (0, 0, 1/2)": [62, 62, 68, 68, 70, 70, 82, 82, 93, 93, 99, 99, 109, 109, 112, 112, 122, 122, 145, 145, 145, 145, 166, 166, 171, 171, 175, 175, 183, 183, 190, 190, 193, 193, 218, 218, 234, 234, 241, 241, 268, 268, 288, 288, 297, 297, 298, 298, 325, 325, 336, 336, 341, 341, 364, 364, 369, 369, 382, 382, 405, 405, 410, 410, 419, 419, 437, 437, 723, 723, 748, 748, 772, 772, 804, 804, 896, 896, 901, 901, 946, 946, 961, 961], "q = (0, 1/2, 1/2)": [62, 62, 64, 64, 77, 77, 86, 86, 89, 89, 94, 94, 103, 103, 124, 124, 125, 125, 142, 142, 144, 144, 161, 161, 169, 169, 177, 177, 183, 183, 186, 186, 198, 198, 221, 221, 235, 235, 238, 238, 269, 269, 291, 291, 297, 297, 297, 297, 323, 323, 338, 338, 340, 340, 359, 359, 377, 377, 380, 380, 406, 406, 409, 409, 420, 420, 436, 436, 731, 731, 734, 734, 777, 777, 804, 804, 896, 896, 901, 901, 947, 947, 960, 960], "q = (1/2, 0, 0)": [63, 68, 68, 70, 78, 84, 93, 95, 96, 99, 102, 103, 104, 110, 111, 121, 132, 134, 138, 148, 149, 149, 155, 155, 169, 172, 175, 177, 183, 188, 194, 197, 210, 217, 218, 222, 224, 236, 245, 249, 266, 267, 274, 282, 291, 291, 294, 296, 311, 318, 333, 338, 344, 345, 349, 349, 365, 369, 373, 376, 405, 408, 410, 411, 421, 424, 432, 445, 722, 729, 739, 742, 788, 788, 820, 822, 855, 860, 902, 914, 943, 952, 956, 960], "q = (1/2, 0, 1/2)": [65, 65, 79, 79, 87, 87, 92, 92, 96, 96, 105, 105, 112, 112, 126, 126, 136, 136, 137, 137, 157, 157, 167, 167, 172, 172, 176, 176, 188, 188, 196, 196, 201, 201, 210, 210, 223, 223, 233, 233, 274, 274, 280, 280, 291, 291, 309, 309, 326, 326, 330, 330, 343, 343, 361, 361, 367, 367, 378, 378, 395, 395, 404, 404, 413, 413, 448, 448, 709, 709, 761, 761, 796, 796, 810, 810, 876, 876, 892, 892, 944, 944, 950, 950], "q = (1/2, 1/2, 1/2)": [67, 67, 81, 81, 82, 82, 92, 92, 95, 95, 104, 104, 114, 114, 122, 122, 135, 135, 144, 144, 160, 160, 163, 163, 172, 172, 175, 175, 189, 189, 193, 193, 198, 198, 214, 214, 223, 223, 232, 232, 277, 277, 280, 280, 291, 291, 304, 304, 325, 325, 332, 332, 344, 344, 363, 363, 366, 366, 376, 376, 396, 396, 404, 404, 413, 413, 449, 449, 709, 709, 773, 773, 777, 777, 816, 816, 878, 878, 892, 892, 946, 946, 949, 949]}, "dispersion_cm-1": {"(ζ, 0, 0)": {"ζ = 0": [0, 0, 0, 45, 52, 83, 87, 94, 98, 100, 102, 103, 115, 116, 121, 125, 127, 134, 135, 139, 148, 149, 154, 155, 155, 162, 169, 184, 185, 195, 199, 202, 211, 212, 221, 222, 227, 230, 232, 246, 272, 276, 280, 282, 283, 298, 302, 308, 313, 317, 332, 336, 340, 350, 353, 361, 366, 374, 376, 380, 397, 398, 408, 412, 416, 418, 446, 450, 715, 733, 745, 746, 754, 795, 806, 807, 851, 897, 909, 929, 939, 945, 965, 976], "ζ = 1/4*": [40, 43, 57, 65, 67, 73, 86, 91, 97, 99, 103, 104, 110, 111, 119, 123, 127, 134, 139, 142, 143, 156, 159, 161, 162, 166, 171, 178, 185, 190, 191, 206, 207, 215, 219, 223, 227, 239, 240, 243, 265, 275, 276, 282, 288, 289, 294, 305, 315, 318, 331, 338, 345, 345, 350, 356, 366, 367, 376, 379, 401, 402, 410, 412, 415, 419, 445, 445, 719, 730, 741, 745, 781, 783, 797, 812, 877, 883, 898, 912, 945, 949, 960, 969], "ζ = 1/2": [63, 68, 68, 70, 78, 84, 93, 95, 96, 99, 102, 103, 104, 110, 111, 121, 132, 134, 138, 148, 149, 149, 155, 155, 169, 172, 175, 177, 183, 188, 194, 197, 210, 217, 218, 222, 224, 236, 245, 249, 266, 267, 274, 282, 291, 291, 294, 296, 311, 318, 333, 338, 344, 345, 349, 349, 365, 369, 373, 376, 405, 408, 410, 411, 421, 424, 432, 445, 722, 729, 739, 742, 788, 788, 820, 822, 855, 860, 902, 914, 943, 952, 956, 960]}, "(0, ζ, 0)": {"ζ = 0": [0, 0, 0, 45, 52, 83, 87, 94, 98, 100, 102, 103, 111, 116, 121, 125, 127, 134, 135, 139, 148, 149, 149, 155, 160, 161, 162, 169, 184, 195, 198, 199, 212, 214, 221, 221, 227, 227, 230, 237, 272, 280, 282, 283, 283, 302, 308, 308, 310, 317, 334, 340, 345, 349, 350, 361, 367, 372, 376, 380, 397, 398, 407, 409, 412, 416, 446, 459, 714, 716, 745, 746, 795, 803, 807, 809, 848, 851, 929, 929, 945, 945, 975, 976], "ζ = 1/4*": [15, 17, 32, 40, 46, 81, 89, 92, 96, 101, 102, 106, 109, 116, 121, 126, 127, 132, 135, 139, 143, 144, 154, 155, 157, 164, 168, 173, 182, 195, 195, 199, 211, 213, 221, 222, 227, 228, 229, 236, 273, 280, 281, 283, 286, 300, 306, 306, 312, 316, 335, 339, 346, 348, 352, 360, 368, 371, 376, 380, 397, 398, 407, 409, 412, 415, 448, 457, 715, 715, 745, 746, 796, 801, 808, 809, 848, 850, 929, 929, 945, 945, 975, 976], "ζ = 1/2": [29, 29, 33, 33, 61, 61, 90, 90, 99, 99, 106, 106, 112, 112, 122, 122, 129, 129, 137, 137, 140, 140, 155, 155, 161, 161, 175, 175, 187, 187, 196, 196, 212, 212, 222, 222, 228, 228, 232, 232, 277, 277, 282, 282, 293, 293, 305, 305, 314, 314, 337, 337, 347, 347, 356, 356, 369, 369, 378, 378, 397, 397, 408, 408, 414, 414, 452, 452, 715, 715, 746, 746, 798, 798, 809, 809, 849, 849, 929, 929, 945, 945, 976, 976]}, "(0, 0, ζ)": {"ζ = 0": [0, 0, 0, 45, 52, 83, 87, 94, 98, 101, 102, 103, 114, 116, 121, 125, 127, 134, 139, 142, 148, 149, 154, 154, 155, 162, 169, 180, 184, 185, 198, 199, 202, 212, 221, 226, 227, 230, 232, 247, 275, 276, 280, 282, 283, 298, 302, 308, 317, 326, 332, 336, 340, 350, 351, 361, 366, 372, 376, 380, 397, 398, 408, 412, 416, 422, 450, 452, 715, 745, 746, 747, 754, 795, 807, 810, 851, 894, 897, 929, 939, 945, 959, 976], "ζ = 1/4*": [33, 36, 55, 65, 70, 79, 82, 89, 90, 91, 103, 103, 107, 111, 112, 113, 132, 140, 141, 142, 146, 150, 151, 157, 162, 167, 169, 181, 184, 185, 193, 196, 196, 211, 215, 218, 227, 237, 242, 243, 272, 272, 283, 285, 291, 296, 303, 304, 312, 331, 332, 338, 340, 345, 357, 362, 370, 371, 378, 380, 400, 401, 410, 410, 416, 423, 443, 445, 716, 738, 746, 748, 761, 781, 806, 808, 872, 895, 898, 920, 943, 946, 959, 967], "ζ = 1/2": [62, 62, 68, 68, 70, 70, 82, 82, 93, 93, 99, 99, 109, 109, 112, 112, 122, 122, 145, 145, 145, 145, 166, 166, 171, 171, 175, 175, 183, 183, 190, 190, 193, 193, 218, 218, 234, 234, 241, 241, 268, 268, 288, 288, 297, 297, 298, 298, 325, 325, 336, 336, 341, 341, 364, 364, 369, 369, 382, 382, 405, 405, 410, 410, 419, 419, 437, 437, 723, 723, 748, 748, 772, 772, 804, 804, 896, 896, 901, 901, 946, 946, 961, 961]}}, "density_of_states": {"bin_width_cm-1": 50, "percent_of_modes": [1, 11, 13, 13, 9, 8, 9, 8, 8, 0, 0, 0, 0, 0, 4, 4, 2, 3, 5, 2]}, "mean_frequency_cm-1": 347, "mean_frequency_by_element_cm-1": {"Eu": 133, "Mo": 293, "O": 434, "F": 267}, "debye_temperature_of_the_mean_frequency_K": 666, "widest_gap_cm-1": 249, "branch_groups": [{"branches": 40, "range_cm-1": [0, 257], "kinetic_energy_percent": {"O": 40, "Eu": 28, "Mo": 20, "F": 11}}, {"branches": 20, "range_cm-1": [264, 383], "kinetic_energy_percent": {"O": 60, "F": 31}}, {"branches": 8, "range_cm-1": [394, 459], "kinetic_energy_percent": {"O": 81, "F": 15}}, {"branches": 8, "range_cm-1": [708, 841], "kinetic_energy_percent": {"O": 80, "Mo": 19}}, {"branches": 4, "range_cm-1": [848, 929], "kinetic_energy_percent": {"O": 83, "Mo": 16}}, {"branches": 4, "range_cm-1": [939, 976], "kinetic_energy_percent": {"O": 93}}], "zero_point_energy_meV_per_atom": 64.5, "vibrational_free_energy_meV_per_atom": {"50 K": 64, "100 K": 62, "200 K": 50, "298 K": 31, "600 K": -66, "1000 K": -250}, "vibrational_entropy_J_per_K_mol_atoms": {"50 K": 2.0, "100 K": 6.7, "200 K": 15.7, "298 K": 22.8, "600 K": 37.8, "1000 K": 49.8}, "isochoric_heat_capacity_J_per_K_mol_atoms": {"50 K": 4.1, "100 K": 9.8, "200 K": 16.2, "298 K": 19.3, "600 K": 23.0, "1000 K": 24.2}, "isochoric_specific_heat_at_298_K_J_per_g_K": 0.409, "mean_on_site_force_constant_N_per_m": {"Eu": 203, "Mo": 926, "O": 251, "F": 92}, "rms_displacement_along_one_axis_at_298_K_Å": {"Eu": 0.078, "Mo": 0.081, "O": 0.109, "F": 0.115}, "rms_displacement_along_one_axis_at_0_K_Å": {"Eu": 0.033, "Mo": 0.035, "O": 0.063, "F": 0.065}, "rms_displacement_by_axis_at_298_K_Å": {"Eu": {"a": 0.079, "b": 0.082, "c": 0.072}, "Mo": {"a": 0.083, "b": 0.073, "c": 0.081}, "O": {"a": 0.113, "b": 0.107, "c": 0.11}, "F": {"a": 0.118, "b": 0.102, "c": 0.102}}}, "ground_state": {"method": "r²SCAN", "program": "dft", "energy_above_hull_meV_per_atom": 0, "magnetic_order": "ferromagnetic", "kind_of_order_is_decided_in_this_method": false}, "notes_on_the_results": {"notes": ["The optical frequencies at Γ are without the shift of the longitudinal modes, which takes none above the highest.", "The zone's boundary is listed only where a wave doubles the cell. The softest mode there has 48% of its kinetic energy on Eu, 29% on Mo and 18% on O, and moves the atoms mostly along c.", "The forces are those of its calculated ferromagnetic order at 0 K.", "The remaining notes are on the crystal's structure and ground state.", "Its Eu has a moment of about 6 μB, which marks it as trivalent, or nearly so. The real trivalent ion has no moment in its ground state, since its orbital moment, which is left out here, cancels its spin. r²SCAN also puts its one empty majority-spin 4f level at or just above the Fermi level, which closes any real gap or makes it far too narrow.", "The magnetic order is undecided, since the lowest states are too close to rank with confidence.", "The gap depends on the order: in r²SCAN and on the same k-points, another state, with opposed spins and no net moment, has a gap that is 0.09 eV wider."]}, "run_times": {"this_property": ["r²SCAN single point, 190 runs (spin-polarised): from 66 s (28 atoms, 144 k-points) to 12 min (56 atoms, 72 k-points) on 16 vCPUs, summing to 10 h.", "PBEsol+U single point, 2 runs (28 atoms, 24 k-points, spin-polarised): 24 to 51 s each on 4 vCPUs.", "PBEsol+U single point (28 atoms, 96 k-points, spin-polarised): 39 s on 16 vCPUs (AMD EPYC).", "PBEsol+U search for the lowest filling of the orbitals (28 atoms, 10 k-points, spin-polarised, light settings): 7.0 min on 4 vCPUs (Intel Xeon).", "PBEsol+U relaxation (28 atoms, 24 k-points, spin-polarised, 7 steps): 32 s on 16 vCPUs (AMD EPYC).", "PBEsol+U single point with band energies, 3 runs (28 atoms, 96 k-points, spin-polarised): from 34 s (bands at 19 k-points) to 47 s (bands at 77 k-points) on 16 vCPUs (AMD EPYC), summing to 1.9 min.", "PBEsol+U DFPT permittivity and Born charges with their ground state (28 atoms, 24 k-points, spin-polarised): 9.8 min on 16 vCPUs (AMD EPYC).", "phonopy, phonon spectrum and thermal properties from given force constants (28 atoms): 10 s on 4 vCPUs (AMD EPYC).", "phonopy, phonon density of states from given force constants (28 atoms): 5 s on 4 vCPUs (AMD EPYC).", "phonopy, phonon dispersion from given force constants (28 atoms): 3 s on 4 vCPUs (AMD EPYC).", "Together these used 172 vCPU-hours."]}}